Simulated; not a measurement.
{"formula": "Na4PbSi2S6", "space_group": "C2", "property": "band gap", "method": {"name": "HSE06, without phonons or spin–orbit coupling, but for the values that name the coupling", "program": "dft", "known_error": "In our tests on 56 compounds of Tl, Pb or Bi, HSE06 without spin–orbit coupling missed the measured gap by 0.5 eV on average, and was usually too wide."}, "notes": ["HSE06's band edges were sought on its k-mesh, at points where the ground state's bands lie at or near their edges, and where its own levels pointed to a narrower gap. So a place that symmetry doesn't fix is usually taken from those bands, and is only rough.", "The change that spin–orbit coupling makes to the gap is from HSE06 made self-consistent with it.", "In our tests on 16 gaps under 4 eV, HSE06 with the coupling was 0.2 eV narrower than measured on average, and it can be 1 eV narrower in an ionic crystal.", "Coordinates of k are in the reciprocal axes of the conventional cell."], "structure": {"cell": {"a": 6.771, "b": 11.683, "c": 7.647, "beta": 107.28}, "sites": [["Na", "2a", 0, 0, 0], ["Na", "2a", 0, 0.321, 0], ["Na", "2a", 0, 0.6447, 0], ["Na", "2b", 0, 0.4882, 0.5], ["Pb", "2b", 0, 0.1575, 0.5], ["Si", "4c", 0.0514, 0.8223, 0.659], ["S", "4c", 0.2184, 0.8237, 0.251], ["S", "4c", 0.2306, 0.6703, 0.7485], ["S", "4c", 0.2355, 0.9723, 0.75]], "relaxed_in": "r²SCAN", "starting_structure": "a calculated one from the Open Quantum Materials Database"}, "values": {"band_gap_eV": 3.07, "gap_type": "indirect", "valence_top_at": "zone-boundary point k = (0, 0, 0.5)", "conduction_bottom_at": "near k = (0.32, 1, −0.2)", "least_direct_gap_eV": 3.4, "least_direct_gap_at": "zone-boundary point k = (0, 0, 0.5)", "band_gap_with_spin_orbit_eV": 2.56, "least_direct_gap_with_spin_orbit_eV": 2.95}, "ground_state": {"method": "r²SCAN", "program": "dft", "energy_above_hull_meV_per_atom": 0, "band_gap_eV": 2.67, "band_gap_with_spin_orbit_eV": 2.16, "magnetic_order": "none"}, "run_times": {"this_property": ["HSE06 single point with band energies, 2 runs (13 atoms): 9 s (18 k-points, bands at 2 k-points) and 27 s (36 k-points, bands at 6 k-points) on 16 vCPUs.", "HSE06+SOC single point with band energies (13 atoms, 18 k-points, bands at 2 k-points): 1.7 min on 16 vCPUs (Intel Xeon).", "Together these used 37 vCPU-minutes."]}}